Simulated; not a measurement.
{"title": "The residual resistivity of Al (fcc) with Sn on sites of Al, 25.0 for each 100 of all its sites", "composition, at.%": {"Al": 75.0, "Sn": 25.0}, "the perfect crystal": "Al (fcc), Fm-3m (225)", "series": ["The residual resistivity of Al (fcc) with Sn on sites of Al", "The residual resistivity of Al (fcc) with defects, about 25 for each 100 of all the crystal's sites", "The residual resistivity of metals with Sn on sites of the host, about 25 for each 100 of all the crystal's sites"], "method": "The Kubo–Greenwood formula, summed by our own script on the levels and velocities of plane-wave PAW DFT in VASP 6.6.1, in r²SCAN, PBEsol and LDA, all on structures that PBEsol relaxed at 400 eV on 2×2×2 k-points. Each method has one self-consistent run on each cell, on 8 other inequivalent k-points, at 400 eV, with a Gaussian smearing of 0.1 eV and the PBE PAW datasets Al and Sn. The runs have no spin, and no moments were tried. A periodic cell conducts perfectly by itself, so each one's conductivity, as a mean over directions, was summed with an added scattering rate η of 0.1 to 0.5 eV (a Lorentzian's half width), and fitted to 1/(ρ + aη) + cη. The result is the cells' mean ρ, and the extrapolation is our own. The atoms are at rest, so it leaves out phonons, as well as grain boundaries, surfaces, spin–orbit coupling and localisation beyond the cell.", "structures found by": "Three supercells of different shapes each had 208 Al sites. In each, 52 random Al atoms were replaced by Sn. Each cell was shaken and relaxed on the learned potential PET-MAD, and PBEsol then relaxed its atoms and its cell. The disorder is frozen in, and wasn't annealed. We didn't calculate whether the crystal would hold so much, or would hold it in this form, so a real film may instead have other defects, clusters or a second phase.", "our tests": "We compared about 680 of our results with about 3 defects for each 100 sites, in PBEsol, with the dilute limit by another method and program, which they needn't match exactly. In hosts with ample carriers, about 530 defects with no spin gave a median of 0.99 times that limit, with four fifths between 0.78 and 1.22 times, and all between 0.3 and 2.5. Another 70 weak scatterers, whose limit is under 5 µΩ·cm, gave 0.8 to 2.3 times, and 34 that were run with spin 0.2 to 1.9. In semimetals and other hosts with few carriers, 46 gave 0.1 to 3.3 times. That leaves out the cases that we call unresolved and ten whose guests lay in another place, and no larger amount was compared. The functionals share these errors, so their spread is no bound on them.", "lab check": "This method narrowly passed its lab check on crystals. r²SCAN (or PBEsol, for three with moments) was off by a factor of 1.32 on average, where our limit for passing is 1.35, against the measured residual resistivities of 21 crystals with 2 to 26% of vacancies or solutes. It gave 0.6 to 1.3 times the measured value, but 3.5 times for one nitride whose perfect crystal is unstable. It put in the right order all ten pairs that differ only in amount, and whose measured values differ by over 20%. None had interstitials or exchanged atoms, and none was of NiAl, TiN, Ru, Mo, Rh or Ir.", "doubts": ["Some of these results are doubtful; see the notes after them."], "results": {"r²SCAN": {"the residual resistivity, in µΩ·cm": 20.0, "the same from each cell alone, µΩ·cm": [18.8, 20.3, 20.9], "the same from η of 0.2 to 0.6 eV, µΩ·cm": 20.6, "states at the Fermi level, per eV and atom": 0.41, "the perfect crystal's states there": 0.41}, "PBEsol": {"the residual resistivity, in µΩ·cm": 17.8, "the same from each cell alone, µΩ·cm": [17.1, 17.8, 18.5], "the same from η of 0.2 to 0.6 eV, µΩ·cm": 18.3, "states at the Fermi level, per eV and atom": 0.44, "the perfect crystal's states there": 0.43}, "LDA": {"the residual resistivity, in µΩ·cm": 18.0, "the same from each cell alone, µΩ·cm": [17.2, 17.9, 18.7], "the same from η of 0.2 to 0.6 eV, µΩ·cm": 18.4, "states at the Fermi level, per eV and atom": 0.44, "the perfect crystal's states there": 0.42}}, "the methods' range, as % of their mean": 12, "the resistivity over the number of defects for each 100 of all the sites, µΩ·cm": {"r²SCAN": 0.8, "PBEsol": 0.71, "LDA": 0.72}, "each element's rough share of the states at the Fermi level within the atoms' spheres, in r²SCAN, %": {"Al": 46, "Sn": 54}, "the relaxed cells, in PBEsol": {"density, g/cm³": 4.24, "the perfect crystal's density, g/cm³": 2.76, "swelling over the perfect crystal with as many sites, % by volume (unsure by 0.5 points or more)": 20.6, "the largest principal strain of any cell against the perfect crystal, at equal volumes, % (unsure by up to 2 points)": 11.5, "rms move of the atoms from their sites, Å": 0.72, "shortest and typical distance from an atom of the first element to the nearest of the second, Å": {"Sn–Sn": [2.96, 3.1], "Sn–Al": [2.76, 2.88], "Al–Al": [2.6, 2.75]}}, "the first cell": {"vectors, Å": [[3.818, -11.29, 9.844], [3.914, -9.101, -11.937], [15.255, 7.488, 0.016]], "atoms, Å": [["Al", 19.1, -3.72, -10.05], ["Al", 18.99, -5.67, -8.06], ["Al", 12.7, -4.41, 7.64], ["Al", 18.84, -11.46, -4.39], ["Al", 16.56, -15.25, -2.16], ["Al", 18.75, -13.29, -2.35], ["Al", 20.88, -11.14, -2.31], ["Al", 12.75, -5.72, -9.87], ["Al", 14.89, -3.73, -10.04], ["Al", 17.01, -1.81, -10.11], ["Al", 9.99, -11.24, -7.84], ["Al", 14.88, -5.7, -8.08], ["Al", 16.95, -3.69, -8.04], ["Al", 10.04, -13.43, -5.91], ["Al", 15.24, -9.39, -6.72], ["Al", 16.75, -5.74, -6.01], ["Al", 19.0, -3.74, -6.08], ["Al", 9.98, -15.49, -3.93], ["Al", 12.33, -13.4, -4.13], ["Al", 14.49, -11.39, -4.5], ["Al", 17.04, -9.43, -4.53], ["Al", 18.99, -5.73, -4.1], ["Al", 9.87, -18.2, -2.3], ["Al", 14.48, -13.31, -2.28], ["Al", 16.62, -13.07, -0.17], ["Al", 21.11, -8.79, -0.18], ["Al", 5.95, -9.1, -10.08], ["Al", 14.63, -15.06, -0.12], ["Al", 5.9, -11.22, -8.04], ["Al", 7.95, -9.21, -7.89], ["Al", 10.62, -5.82, -8.05], ["Al", 12.83, -3.67, -7.98], ["Al", 14.89, -1.67, -8.08], ["Al", 17.07, 0.26, -8.15], ["Al", 5.85, -13.3, -6.06], ["Al", 7.95, -11.35, -5.98], ["Al", 10.3, -8.33, -6.67], ["Al", 14.91, -3.65, -6.06], ["Al", 16.96, -1.68, -6.12], ["Al", 7.73, -13.47, -3.96], ["Al", 11.91, -8.8, -4.06], ["Al", 16.99, -3.69, -4.16], ["Al", 7.75, -16.39, -2.29], ["Al", 12.63, -11.16, -2.33], ["Al", 14.32, -9.08, -2.17], ["Al", 16.37, -6.08, -3.14], ["Al", 7.69, -18.47, -0.33], ["Al", 9.74, -16.5, -0.14], ["Al", 12.72, -12.97, -0.14], ["Al", 14.53, -10.91, -0.05], ["Al", 16.48, -8.91, -0.12], ["Al", 19.3, -6.65, 0.24], ["Al", 14.6, -12.92, 1.88], ["Al", 16.61, -10.92, 1.89], ["Al", 18.86, -8.93, 1.83], ["Al", 3.81, -9.23, -8.1], ["Al", 5.88, -7.26, -7.99], ["Al", 8.73, -3.75, -8.19], ["Al", 5.82, -9.26, -6.06], ["Al", 10.68, -3.76, -6.11], ["Al", 12.76, -1.7, -5.99], ["Al", 14.83, 0.28, -6.07], ["Al", 5.85, -11.3, -4.21], ["Al", 10.31, -6.4, -4.6], ["Al", 14.87, -1.69, -4.08], ["Al", 16.96, 0.22, -4.09], ["Al", 5.65, -14.57, -2.5], ["Al", 10.21, -8.92, -1.93], ["Al", 15.03, -3.98, -2.11], ["Al", 12.41, -8.96, -0.15], ["Al", 7.78, -16.59, 1.83], ["Al", 12.5, -10.82, 1.96], ["Al", 14.54, -8.9, 2.0], ["Al", 19.39, -4.54, 2.26], ["Al", 14.53, -10.88, 3.98], ["Al", 16.62, -8.98, 4.04], ["Al", 3.77, -7.26, -6.11], ["Al", 6.47, -3.79, -5.3], ["Al", 3.81, -9.19, -4.04], ["Al", 8.88, -4.05, -4.08], ["Al", 10.62, -1.73, -4.03], ["Al", 12.75, 0.25, -3.95], ["Al", 14.97, 2.15, -4.0], ["Al", 10.41, -4.15, -1.83], ["Al", 15.88, 1.15, -1.59], ["Al", 6.44, -10.65, 1.33], ["Al", 10.23, -6.38, 0.07], ["Al", 15.06, -1.72, 0.98], ["Al", 8.88, -11.45, 2.1], ["Al", 10.55, -8.84, 2.05], ["Al", 17.22, -2.6, 2.36], ["Al", 8.54, -12.98, 4.34], ["Al", 10.35, -10.68, 4.21], ["Al", 12.46, -8.81, 4.07], ["Al", 14.58, -6.91, 4.06], ["Al", 17.13, -4.75, 4.01], ["Al", 14.55, -8.87, 6.07], ["Al", 16.72, -6.67, 5.88], ["Al", 16.97, 2.1, -6.12], ["Al", 6.52, -1.3, -3.55], ["Al", 8.58, 0.56, -3.68], ["Al", 3.4, -6.35, -2.18], ["Al", 8.66, -2.0, -2.04], ["Al", 19.06, -5.89, 7.61], ["Al", 4.06, -9.84, 0.56], ["Al", 6.27, -6.09, 0.03], ["Al", 8.3, -4.17, 0.08], ["Al", 10.26, -2.23, 0.19], ["Al", 12.64, 1.11, 0.49], ["Al", 15.33, 3.47, -0.11], ["Al", 5.84, -8.07, 1.92], ["Al", 8.19, -6.18, 2.07], ["Al", 10.37, -4.41, 2.04], ["Al", 12.65, -2.54, 2.42], ["Al", 6.49, -11.25, 3.9], ["Al", 10.32, -6.65, 3.92], ["Al", 12.45, -4.74, 4.03], ["Al", 17.21, 1.4, 3.9], ["Al", 6.24, -13.14, 5.92], ["Al", 8.22, -10.74, 6.19], ["Al", 10.31, -8.58, 6.05], ["Al", 12.48, -6.7, 5.95], ["Al", 14.81, -4.56, 5.66], ["Al", 16.71, -2.37, 5.39], ["Al", 12.48, -8.51, 8.02], ["Al", 14.67, -6.45, 7.79], ["Al", 16.92, -4.24, 7.59], ["Al", 1.83, -4.02, -2.33], ["Al", 4.3, -1.73, -1.93], ["Al", 6.46, 0.83, -1.69], ["Al", 10.81, 3.11, 0.14], ["Al", 13.09, 5.23, -0.17], ["Al", 4.17, -5.95, 2.01], ["Al", 6.24, -4.03, 2.07], ["Al", 8.38, -2.16, 2.36], ["Al", 13.04, 3.45, 1.9], ["Al", 6.12, -6.2, 4.02], ["Al", 8.24, -4.34, 4.16], ["Al", 10.47, -2.62, 4.15], ["Al", 16.77, -7.66, -8.18], ["Al", 8.29, -6.49, 6.03], ["Al", 10.45, -4.66, 5.95], ["Al", 12.86, -2.51, 5.63], ["Al", 6.0, -11.24, 7.91], ["Al", 8.29, -8.53, 8.13], ["Al", 10.44, -6.49, 7.97], ["Al", 2.06, -2.0, -0.11], ["Al", 4.21, 0.3, 0.03], ["Al", 10.51, -6.06, -11.67], ["Al", 2.04, -4.04, 1.94], ["Al", 4.13, -1.96, 1.95], ["Al", 10.3, -9.05, -9.47], ["Al", 4.07, -4.12, 3.96], ["Al", 4.0, -6.21, 5.95], ["Al", 3.85, -9.51, 7.87], ["Al", 15.17, 7.28, -0.12], ["Sn", 18.8, -7.83, -6.05], ["Sn", 21.0, -9.26, -4.58], ["Sn", 12.81, -8.03, -8.07], ["Sn", 12.21, -10.67, -6.15], ["Sn", 12.06, -15.33, -1.83], ["Sn", 16.45, -11.13, -2.35], ["Sn", 18.22, -7.96, -2.2], ["Sn", 18.81, -10.8, -0.39], ["Sn", 8.38, -6.81, -9.75], ["Sn", 12.83, -5.8, -5.84], ["Sn", 10.07, -11.52, -3.71], ["Sn", 14.68, -7.74, -4.57], ["Sn", 9.24, -13.91, -1.46], ["Sn", 19.44, -3.95, -1.88], ["Sn", 8.01, -6.01, -6.47], ["Sn", 8.42, -8.82, -4.55], ["Sn", 12.7, -3.69, -3.65], ["Sn", 7.55, -10.49, -2.06], ["Sn", 12.08, -6.57, -2.16], ["Sn", 16.89, -1.81, -1.87], ["Sn", 6.63, -12.86, -0.4], ["Sn", 10.44, -11.34, -0.23], ["Sn", 14.75, -6.61, -0.64], ["Sn", 17.11, -4.48, -0.02], ["Sn", 9.76, -14.32, 1.81], ["Sn", 16.86, -6.91, 2.0], ["Sn", 19.26, -6.78, 4.36], ["Sn", 8.41, -1.66, -5.99], ["Sn", 5.92, -6.83, -4.23], ["Sn", 5.36, -8.32, -1.56], ["Sn", 8.39, -6.46, -2.26], ["Sn", 13.77, -0.83, -1.41], ["Sn", 8.3, -8.61, 0.32], ["Sn", 12.79, -3.65, -0.24], ["Sn", 17.69, -0.07, 0.5], ["Sn", 6.46, -14.09, 2.39], ["Sn", 12.59, -6.61, 1.71], ["Sn", 14.82, -4.41, 2.3], ["Sn", 4.1, -11.13, 5.49], ["Sn", 3.8, -4.44, -4.46], ["Sn", 6.35, -4.0, -2.33], ["Sn", 10.7, 0.12, -1.67], ["Sn", 13.09, 2.7, -1.88], ["Sn", 15.2, 1.21, 1.75], ["Sn", 8.04, -8.69, 3.79], ["Sn", 14.71, -1.08, 3.85], ["Sn", 3.98, -4.19, -0.27], ["Sn", 6.55, -1.65, 0.06], ["Sn", 8.53, 0.89, 0.51], ["Sn", 10.98, -0.32, 2.18], ["Sn", 3.65, -8.37, 3.85], ["Sn", 6.01, -8.59, 6.11]]}, "notes_on_the_results": {"doubts": ["In the relaxation up to 52% of a cell's atoms on sites moved by over 0.6 Å, so the lattice has partly rebuilt itself, and the name says only how it began.", "A cell changed its shape by 11%, which a film's surroundings might not allow."]}, "run_times": ["relaxations with the learned potential PET-MAD, and not DFT, 4 runs (208 atoms): 49 to 250 s each on 4 vCPUs (AMD EPYC).", "PBEsol relaxation, in VASP, 6 runs (208 atoms): 243 to 3,317 s each on 32 vCPUs (AMD EPYC, Intel Xeon).", "r²SCAN single point with optical matrix elements, in VASP, 6 runs (208 atoms): 614 to 1,770 s each on 32 vCPUs (AMD EPYC).", "PBEsol single point with optical matrix elements, in VASP, 6 runs (208 atoms): 307 to 1,037 s each on 32 vCPUs (AMD EPYC, Intel Xeon).", "LDA single point with optical matrix elements, in VASP, 6 runs (208 atoms): 200 to 1,027 s each on 32 vCPUs (AMD EPYC, Intel Xeon)."]}